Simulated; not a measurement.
{"formula": "Sc4IrCu3", "space_group": "P4/mmm", "property": "relaxed structure and formation energy", "method": {"name": "r²SCAN", "program": "dft", "known_error": "On alloys and other crystals with few anions or none in our tests, it missed measured formation enthalpies by 0.05 eV per atom and volumes by 1.5% on average. Its competing phases and elements may have used any of our builds. Put on one zero, their energies agreed within 0.13 meV per atom in nine of ten, but about one magnetic run in fifty ended in another state."}, "notes": ["A learned potential took the relaxation's first steps, and DFT finished it. No distortion of lower symmetry was looked for, except any that an order of spins or orbitals brings, so the crystal may be unstable against one.", "The values with spin–orbit coupling rest on a further run, with no atom moved. All the others leave it out.", "The hull is built from a list of measured and predicted phases of these elements, in the same method. Most of those were relaxed by a learned potential and then loosely by DFT, which in a few left the potential's cell as it was.", "In our tests the cohesive energies of 22 transition metals missed by 0.4 eV per atom on average, and a compound carries its elements' errors in proportion.", "The states at the Fermi level are averaged over about 0.1 eV.", "A label such as Cu1 counts that element's sites, in the structure's order.", "The formation energy is relative to hcp Sc (ferromagnetic in r²SCAN, unlike the real metal; the moments lower that metal by about 40 meV per Sc atom), fcc Ir and fcc Cu."], "values": {"formation_energy_eV_per_atom": -0.501, "energy_above_hull_meV_per_atom": 10, "cohesive_energy_eV_per_atom": 4.87, "band_gap_eV": 0.0, "states_at_fermi_level_per_eV_per_atom": 0.62, "unenhanced_sommerfeld_coefficient_mJ_per_K2_per_mol_of_atoms": 1.45, "density_g_per_cm3": 6.93, "volume_Å3_per_atom": 16.85, "magnetic_order": "none", "formation_energy_with_spin_orbit_eV_per_atom": -0.498, "band_gap_with_spin_orbit_eV": 0.0, "states_at_fermi_level_with_spin_orbit_per_eV_per_atom": 0.61, "dimensions_of_bonding": 3, "is_polar": false, "nearest_neighbours_Å": {"Sc–Cu": 2.79, "Sc–Ir": 2.79}, "neighbours": {"Sc": "2 Ir at 2.79 Å, 6 Cu (2 at 2.79 and 4 at 2.81 Å) and 6 Sc (1 at 3.21, 4 at 3.22 and 1 at 3.29 Å)", "Ir": "8 Sc at 2.79 Å and 6 Cu (4 at 3.22 and 2 at 3.25 Å)", "Cu1": "8 Sc at 2.81 Å, 4 Cu at 3.22 Å and 2 Ir at 3.25 Å", "Cu2": "8 Sc at 2.79 Å, 4 Ir at 3.22 Å and 2 Cu at 3.25 Å", "Cu3": "8 Sc at 2.81 Å and 6 Cu (4 at 3.22 and 2 at 3.25 Å)"}, "lowest_mixture_of_other_formulas": [{"formula": "Sc3IrCu2", "space_group": "P-3m1", "share_of_atoms": 0.75, "formation_energy_eV_per_atom": -0.589, "structure_is_from": "Alexandria"}, {"formula": "ScCu", "space_group": "Pm-3m", "share_of_atoms": 0.25, "formation_energy_eV_per_atom": -0.27, "structure_is_from": "the Materials Project"}], "energy_above_that_mixture_meV_per_atom": 8}, "structure": {"cell": {"a": 4.557, "c": 6.493}, "sites": [["Sc", "4i", 0, 0.5, 0.2468], ["Ir", "1a", 0, 0, 0], ["Cu", "1b", 0, 0, 0.5], ["Cu", "1c", 0.5, 0.5, 0], ["Cu", "1d", 0.5, 0.5, 0.5]], "relaxed_in": "r²SCAN", "before_relaxation": {"source": "a calculated one from the Alexandria database", "space_group": "P4/mmm", "cell": {"a": 4.592, "c": 6.522}, "sites": [["Sc", "4i", 0, 0.5, 0.2467], ["Ir", "1a", 0, 0, 0], ["Cu", "1b", 0, 0, 0.5], ["Cu", "1c", 0.5, 0.5, 0], ["Cu", "1d", 0.5, 0.5, 0.5]]}}, "notes_on_the_results": {"notes": ["The crystal lies 10 meV per atom above another structure of this formula, one built by analogy with a form of Sc₄Cu₃Ga, in space group R-3m. That structure has a formation energy of −0.511 eV per atom and 16.8 Å³ per atom, and is listed with 8 atoms in its primitive cell. On its own mesh of k-points, that structure's gap is zero in r²SCAN.", "The relaxed crystal is itself among the listed phases, one from Alexandria.", "No lower state came from starting with parallel or opposed spins."]}, "run_times": {"relaxation_and_ground_state": ["The learned potential PET-MAD, first guess at the structure, which DFT may not use (8 atoms): 22 s on 4 vCPUs (AMD EPYC).", "r²SCAN single point, 11 runs: from 6 s (8 atoms, 256 k-points, light settings) to 35 s (16 atoms, 128 k-points, spin-polarised, light settings) on 4 vCPUs (AMD EPYC), summing to 3.0 min.", "r²SCAN relaxation (8 atoms, 256 k-points, 5 steps): 9 s on 4 vCPUs (AMD EPYC).", "r²SCAN single point with band energies (8 atoms, 360 k-points, bands at 157 k-points): 18 s on 4 vCPUs (AMD EPYC).", "r²SCAN single point with density of states (8 atoms, 245 k-points, 1,960-point k-mesh for the density of states): 8 s on 4 vCPUs (AMD EPYC).", "r²SCAN+SOC single point with density of states (8 atoms, 245 k-points, 1,960-point k-mesh for the density of states): 25 s on 16 vCPUs (AMD EPYC).", "Together these used 23 vCPU-minutes."]}}